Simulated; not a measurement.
{"material": "KTaO₃/CaHf₀.₅Sn₀.₅O₃ on CaHf₀.₅Sn₀.₅O₃(001)", "family": "junctions of perovskite oxides", "design": {"substrate": "CaHf0.5Sn0.5O3", "face": "001", "first": "KTaO3", "second": "CaHf0.5Sn0.5O3"}, "junction": "KTaO₃/CaHf₀.₅Sn₀.₅O₃ on CaHf₀.₅Sn₀.₅O₃(001)", "structure": "perovskite", "substrate": "CaHf₀.₅Sn₀.₅O₃", "face": "(001)", "method": {"program": "dft", "version": "0.2.0 for most permittivities and relaxations of superlattices", "settings": "PAW at 520 eV. Each layer is relaxed in r²SCAN as a strained bulk crystal. Its band edges are those of a dielectric-dependent hybrid, which is PBE0 with its share of exact exchange set once to the inverse of the layer's electronic permittivity in r²SCAN. r²SCAN adds the shifts from a finer k-mesh and from spin–orbit coupling. The potentials at the atoms of an r²SCAN superlattice line up the two layers, whose middles are held while the interfaces relax, and the barriers are the mean of its two interfaces'."}, "check_against_measurements": {"summary": "The barrier for holes was compared with five measured junctions (Schafranek et al., 2011; Treske et al., 2015; Baniecki et al., 2017; Kim et al., 2019; Hoffmann et al., 2026), which are too few for a verdict. Two of the five are photoemission values that their authors think 0.3 and 0.4 eV too small, and two more junctions were left out since laboratories disagree. Its mean error was 0.58 eV in a value, more than the measured values' mean size of 0.34 eV, and 0.43 eV in a change between two junctions, which beats predicting no change (0.73 eV) only through one of the five. Two barriers calculated as 1.1 eV were measured as 0.16 and 0.30 eV, and one calculated as −0.54 eV as 0.15 eV. HSE06, which hadn't been chosen beforehand, did better on the same five, with 0.37 eV in a value and 0.16 eV in a change. The barrier for electrons did worse than predicting no change, with a mean error of 1.2 eV on six junctions, whose values were derived from valence offsets and gaps, or from tunnelling fits that their authors call underestimates (Kim et al., 2017 and 2019; Cho et al., 2021). Alloys and the gaps are unchecked.", "properties": {"barrier for holes": {"bar": "missed, with too few cases, an error in a change of 0.43 eV, against a bar of 0.35 and 0.73 for predicting no change, and an error in a value of 0.58 eV, against a bar of 0.17", "least_change_taken_as_resolved": "0.75 eV"}}, "failed": {"barrier for electrons": "an error in a change of 0.83 eV, against a bar of 0.13 and 0.27 for predicting no change"}}, "warnings": "An alloy is one small ordered cell, the interfaces are undoped, and the atoms don't vibrate. Whether a layer could be grown, or would relax its strain, separate or take another structure, is untested. Each bulk layer keeps a centre of inversion, so a ferroelectric is calculated unpolarised. The superlattice's free planes can polarise. In five junctions with a titanate, barring their moves in the plane changed the r²SCAN line-up by up to 0.05 eV. Relaxed in the DFT code's r²SCAN, eleven alloys' lattice constants lay from 0.1% below to 0.8% above the interpolated ones, so an alloy's strains can be out by that much. Two B cations in equal amounts are in rock-salt order, whose gap may be far from a random alloy's. The layers share an AO plane at one interface and a BO₂ plane at the other, and the barriers are the mean of the two. Those planes leave no charge even where the cations' valences differ, so any electron gas is left out.", "definitions": "The barrier for electrons is the second layer's conduction edge less the first's, and that for holes is the first's valence edge less the second's. Of the four methods, the last is the result, and the only one that the check against measurements speaks of. The substrate only sets the lattice in the plane. Strain is positive under tension, against a lattice that in an alloy is interpolated linearly between calculated ones.", "barriers_from_the_first_layer_into_the_second_eV": {"r²SCAN": {"electrons": 2.317, "holes": 0.172}, "HSE06": {"electrons": 2.295, "holes": 0.218}, "dielectric-dependent hybrid": {"electrons": 2.427, "holes": 0.517}, "that hybrid with spin–orbit coupling": {"electrons": 2.572, "holes": 0.495}}, "calculated_alignment": "straddling (type I)", "layers": [{"material": "KTaO₃", "is_an_ordered_model_of_an_alloy": false, "strains_along_the_cell_vectors_in_the_plane_percent": [-0.46, -0.46], "principal_strains_in_the_plane_percent": [-0.46, -0.46], "strain_along_the_growth_percent": 0.16, "mean_bonds_A": {"Ta–O": 1.99}, "mean_B_O_B_angles_degrees": {"in the plane": 179.9, "across the plane": 179.9}, "electronic_permittivity_r2scan": 4.9, "share_of_exact_exchange": 0.204, "orbitals_of_the_edges_r2scan": {"valence": {"O 2p": 1.0}, "conduction": {"Ta 5d": 1.0}}, "gap_eV": {"r²SCAN": 2.639, "HSE06": 3.594, "dielectric-dependent hybrid": 3.936, "that hybrid with spin–orbit coupling": 3.789}, "structure_before_relaxing_A": {"symbols": ["O", "O", "O", "O", "O", "O", "O", "O", "O", "O", "O", "O", "Ta", "Ta", "Ta", "Ta", "K", "K", "K", "K"], "cell": [[5.617, 0.0, 0.0], [0.0, 5.617, 0.0], [0.0, 0.0, 8.002142]], "positions": [[1.263825, 1.544675, -0.200064], [4.072325, 1.263825, 0.200064], [1.544675, 4.353175, -0.200064], [4.353175, 4.072325, 0.200064], [0.280836, 0.0, 2.000536], [2.527664, 2.8085, 2.000536], [1.263825, 1.544675, 4.201135], [4.072325, 1.263825, 3.801007], [1.544675, 4.353175, 4.201135], [4.353175, 4.072325, 3.801007], [-0.280836, 0.0, 6.001607], [3.089336, 2.8085, 6.001607], [0.0, 0.0, 0.0], [2.8085, 2.8085, 0.0], [0.0, 0.0, 4.001071], [2.8085, 2.8085, 4.001071], [2.8085, 0.0, 2.000536], [0.0, 2.8085, 2.000536], [2.8085, 0.0, 6.001607], [0.0, 2.8085, 6.001607]]}, "structure_after_relaxing_A": {"symbols": ["O", "O", "O", "O", "O", "O", "O", "O", "O", "O", "O", "O", "Ta", "Ta", "Ta", "Ta", "K", "K", "K", "K"], "cell": [[5.617, 0.0, 0.0], [0.0, 5.617, 0.0], [0.0, 0.0, 7.99292]], "positions": [[1.403839, 1.404655, 7.992183], [4.212339, 1.403845, 0.000737], [1.404661, 4.213155, 7.992183], [4.213161, 4.212345, 0.000737], [0.00088, 0.000172, 1.99823], [2.80762, 2.808672, 1.99823], [1.403839, 1.404655, 3.997197], [4.212339, 1.403845, 3.995723], [1.404661, 4.213155, 3.997197], [4.213161, 4.212345, 3.995723], [5.61612, -0.000172, 5.99469], [2.80938, 2.808328, 5.99469], [0.0, -0.0, 0.0], [2.8085, 2.8085, 0.0], [0.0, -0.0, 3.99646], [2.8085, 2.8085, 3.99646], [2.808545, 2.8e-05, 1.99823], [-4.5e-05, 2.808528, 1.99823], [2.808455, -2.8e-05, 5.99469], [4.5e-05, 2.808472, 5.99469]]}}, {"material": "CaHf₀.₅Sn₀.₅O₃", "is_an_ordered_model_of_an_alloy": true, "strains_along_the_cell_vectors_in_the_plane_percent": [0.0, 0.0], "principal_strains_in_the_plane_percent": [0.0, 0.0], "strain_along_the_growth_percent": -0.03, "mean_bonds_A": {"Hf–O": 2.076, "Sn–O": 2.063}, "mean_B_O_B_angles_degrees": {"in the plane": 147.8, "across the plane": 146.3}, "electronic_permittivity_r2scan": 3.94, "share_of_exact_exchange": 0.254, "orbitals_of_the_edges_r2scan": {"valence": {"O 2p": 0.981, "Sn 4d": 0.006}, "conduction": {"O 2s": 0.288, "O 2p": 0.127, "Hf 5s": 0.005, "Hf 6s": 0.105, "Sn 5s": 0.21, "Ca 3s": 0.01, "Ca 4s": 0.254}}, "gap_eV": {"r²SCAN": 5.129, "HSE06": 6.106, "dielectric-dependent hybrid": 6.88, "that hybrid with spin–orbit coupling": 6.857}, "structure_before_relaxing_A": {"symbols": ["O", "O", "O", "O", "O", "O", "O", "O", "O", "O", "O", "O", "Hf", "Sn", "Sn", "Hf", "Ca", "Ca", "Ca", "Ca"], "cell": [[5.617, 0.0, 0.0], [0.0, 5.617, 0.0], [0.0, 0.0, 7.943]], "positions": [[1.263825, 1.544675, -0.198591], [4.072325, 1.263825, 0.198591], [1.544675, 4.353175, -0.198591], [4.353175, 4.072325, 0.198591], [0.280827, 0.0, 1.98575], [2.527673, 2.8085, 1.98575], [1.263825, 1.544675, 4.170091], [4.072325, 1.263825, 3.772909], [1.544675, 4.353175, 4.170091], [4.353175, 4.072325, 3.772909], [-0.280827, 0.0, 5.95725], [3.089327, 2.8085, 5.95725], [0.0, 0.0, 0.0], [2.8085, 2.8085, 0.0], [0.0, 0.0, 3.9715], [2.8085, 2.8085, 3.9715], [2.8085, 0.0, 1.98575], [0.0, 2.8085, 1.98575], [2.8085, 0.0, 5.95725], [0.0, 2.8085, 5.95725]]}, "structure_after_relaxing_A": {"symbols": ["O", "O", "O", "O", "O", "O", "O", "O", "O", "O", "O", "O", "Hf", "Sn", "Sn", "Hf", "Ca", "Ca", "Ca", "Ca"], "cell": [[5.617, 0.0, 0.0], [0.0, 5.617, 0.0], [-0.017745, 0.0, 7.940291]], "positions": [[1.117113, 1.679451, 7.511624], [3.927108, 1.133262, 0.413688], [1.672147, 4.483738, 7.526602], [4.482142, 3.937549, 0.428667], [0.56195, 0.200277, 1.992928], [2.237678, 3.008777, 1.977217], [1.109736, 1.675238, 4.383834], [3.934486, 1.129049, 3.541478], [1.664769, 4.487951, 4.398812], [4.489519, 3.941762, 3.556457], [5.037305, -0.200277, 5.947363], [3.361577, 2.608223, 5.963073], [0.0, 0.0, 0.0], [2.8085, 2.8085, -0.0], [-0.008873, 0.0, 3.970145], [2.799627, 2.8085, 3.970145], [2.862699, -0.25757, 1.972273], [-0.063072, 2.55093, 1.997872], [2.736556, 0.25757, 5.968018], [0.045326, 3.06607, 5.942418]]}}], "superlattice": {"thicknesses_A": {"CaHf₀.₅Sn₀.₅O₃": 21.8, "KTaO₃": 26.0}, "atoms_held": [1, 3, 6, 8, 11, 14, 17, 20, 23, 26, 29, 31, 34, 36, 39, 42, 45, 48, 51, 53, 56, 59, 63, 66, 70, 73, 76, 79, 82, 85, 89, 92, 95, 98, 102, 105, 108, 111, 115, 118], "structure_before_relaxing_A": {"symbols": ["O", "O", "O", "O", "O", "O", "O", "O", "O", "O", "O", "O", "O", "O", "O", "O", "O", "O", "O", "O", "O", "O", "O", "O", "O", "O", "O", "O", "O", "O", "O", "O", "O", "Hf", "Hf", "Hf", "Sn", "Sn", "Sn", "Sn", "Sn", "Hf", "Hf", "Hf", "Ca", "Ca", "Ca", "Ca", "Ca", "Ca", "Ca", "Ca", "Ca", "Ca", "Ca", "O", "O", "O", "O", "O", "O", "O", "O", "O", "O", "O", "O", "O", "O", "O", "O", "O", "O", "O", "O", "O", "O", "O", "O", "O", "O", "O", "O", "O", "O", "O", "O", "O", "O", "O", "O", "O", "O", "O", "Ta", "Ta", "Ta", "Ta", "Ta", "Ta", "Ta", "Ta", "Ta", "Ta", "Ta", "Ta", "Ta", "K", "K", "K", "K", "K", "K", "K", "K", "K", "K", "K", "K", "K"], "cell": [[5.617, 0.0, 0.0], [0.0, 5.617, 0.0], [-0.048799, 0.0, 47.81279]], "positions": [[1.086059, 1.679451, 47.384124], [1.117113, 1.679451, 7.511624], [1.099368, 1.679451, 15.451915], [3.909363, 1.133262, 8.353979], [3.891618, 1.133262, 16.29427], [1.641093, 4.483738, 47.399102], [1.672147, 4.483738, 7.526602], [1.654402, 4.483738, 15.466893], [4.464397, 3.937549, 8.368958], [4.446652, 3.937549, 16.309249], [0.56195, 0.200277, 1.992928], [0.544205, 0.200277, 9.933219], [0.52646, 0.200277, 17.87351], [2.237678, 3.008777, 1.977217], [2.219933, 3.008777, 9.917508], [2.202188, 3.008777, 17.857799], [1.109736, 1.675238, 4.383834], [1.091991, 1.675238, 12.324125], [1.074246, 1.675238, 20.264416], [3.934486, 1.129049, 3.541478], [3.916741, 1.129049, 11.481769], [3.898996, 1.129049, 19.42206], [1.664769, 4.487951, 4.398812], [1.647024, 4.487951, 12.339103], [1.629279, 4.487951, 20.279394], [4.489519, 3.941762, 3.556457], [4.471774, 3.941762, 11.496748], [4.454029, 3.941762, 19.437039], [5.037305, 5.416723, 5.947363], [5.01956, 5.416723, 13.887654], [3.361577, 2.608223, 5.963073], [3.343832, 2.608223, 13.903364], [3.326087, 2.608223, 21.843655], [0.0, -0.0, 0.0], [5.599255, -0.0, 7.940291], [5.58151, -0.0, 15.880582], [2.790755, 2.8085, 7.940291], [2.77301, 2.8085, 15.880582], [5.608127, -0.0, 3.970145], [5.590382, -0.0, 11.910436], [5.572637, -0.0, 19.850727], [2.799627, 2.8085, 3.970145], [2.781882, 2.8085, 11.910436], [2.764137, 2.8085, 19.850727], [2.862699, 5.35943, 1.972273], [2.844954, 5.35943, 9.912564], [2.827209, 5.35943, 17.852855], [5.553928, 2.55093, 1.997872], [5.536183, 2.55093, 9.938163], [5.518438, 2.55093, 17.878454], [2.736556, 0.25757, 5.968018], [2.718811, 0.25757, 13.908309], [0.045326, 3.06607, 5.942418], [0.027581, 3.06607, 13.882709], [0.009836, 3.06607, 21.823], [1.35504, 1.404655, 23.833293], [1.35504, 1.404655, 31.826213], [1.35504, 1.404655, 39.819133], [4.16354, 1.403845, 23.834767], [4.16354, 1.403845, 31.827687], [4.16354, 1.403845, 39.820607], [4.212339, 1.403845, 0.000737], [1.355862, 4.213155, 23.833293], [1.355862, 4.213155, 31.826213], [1.355862, 4.213155, 39.819133], [4.164362, 4.212345, 23.834767], [4.164362, 4.212345, 31.827687], [4.164362, 4.212345, 39.820607], [4.213161, 4.212345, 0.000737], [5.569081, 0.000172, 25.83226], [5.569081, 0.000172, 33.82518], [5.569081, 0.000172, 41.8181], [2.758821, 2.808672, 25.83226], [2.758821, 2.808672, 33.82518], [2.758821, 2.808672, 41.8181], [1.35504, 1.404655, 27.831227], [1.35504, 1.404655, 35.824147], [1.35504, 1.404655, 43.817067], [4.16354, 1.403845, 27.829753], [4.16354, 1.403845, 35.822673], [4.16354, 1.403845, 43.815593], [1.355862, 4.213155, 27.831227], [1.355862, 4.213155, 35.824147], [1.355862, 4.213155, 43.817067], [4.164362, 4.212345, 27.829753], [4.164362, 4.212345, 35.822673], [4.164362, 4.212345, 43.815593], [5.567321, 5.616828, 21.8358], [5.567321, 5.616828, 29.82872], [5.567321, 5.616828, 37.82164], [5.567321, 5.616828, 45.81456], [2.760581, 2.808328, 29.82872], [2.760581, 2.808328, 37.82164], [2.760581, 2.808328, 45.81456], [5.568201, -0.0, 23.83403], [5.568201, -0.0, 31.82695], [5.568201, -0.0, 39.81987], [2.759701, 2.8085, 23.83403], [2.759701, 2.8085, 31.82695], [2.759701, 2.8085, 39.81987], [2.8085, 2.8085, 0.0], [5.568201, -0.0, 27.83049], [5.568201, -0.0, 35.82341], [5.568201, -0.0, 43.81633], [2.759701, 2.8085, 27.83049], [2.759701, 2.8085, 35.82341], [2.759701, 2.8085, 43.81633], [2.759746, 2.8e-05, 25.83226], [2.759746, 2.8e-05, 33.82518], [2.759746, 2.8e-05, 41.8181], [5.568156, 2.808528, 25.83226], [5.568156, 2.808528, 33.82518], [5.568156, 2.808528, 41.8181], [2.759656, 5.616972, 21.8358], [2.759656, 5.616972, 29.82872], [2.759656, 5.616972, 37.82164], [2.759656, 5.616972, 45.81456], [5.568246, 2.808472, 29.82872], [5.568246, 2.808472, 37.82164], [5.568246, 2.808472, 45.81456]]}, "structure_after_relaxing_A": {"symbols": ["O", "O", "O", "O", "O", "O", "O", "O", "O", "O", "O", "O", "O", "O", "O", "O", "O", "O", "O", "O", "O", "O", "O", "O", "O", "O", "O", "O", "O", "O", "O", "O", "O", "Hf", "Hf", "Hf", "Sn", "Sn", "Sn", "Sn", "Sn", "Hf", "Hf", "Hf", "Ca", "Ca", "Ca", "Ca", "Ca", "Ca", "Ca", "Ca", "Ca", "Ca", "Ca", "O", "O", "O", "O", "O", "O", "O", "O", "O", "O", "O", "O", "O", "O", "O", "O", "O", "O", "O", "O", "O", "O", "O", "O", "O", "O", "O", "O", "O", "O", "O", "O", "O", "O", "O", "O", "O", "O", "O", "Ta", "Ta", "Ta", "Ta", "Ta", "Ta", "Ta", "Ta", "Ta", "Ta", "Ta", "Ta", "Ta", "K", "K", "K", "K", "K", "K", "K", "K", "K", "K", "K", "K", "K"], "cell": [[5.617, 0.0, 0.0], [0.0, 5.617, 0.0], [-0.048799, 0.0, 47.81279]], "positions": [[1.149344, 1.678801, 47.72992], [1.117113, 1.679451, 7.511624], [1.097051, 1.675838, 15.427173], [3.909363, 1.133262, 8.353979], [3.868272, 1.120147, 16.278878], [1.628331, 4.439114, 47.728435], [1.672147, 4.483738, 7.526602], [1.648049, 4.483272, 15.478171], [4.464397, 3.937549, 8.368958], [4.438904, 3.939899, 16.332956], [0.490006, 0.172676, 2.025632], [0.544205, 0.200277, 9.933219], [0.497655, 0.234508, 17.856354], [2.337215, 2.955412, 1.981538], [2.219933, 3.008777, 9.917508], [2.213906, 2.970007, 17.839174], [1.105293, 1.67199, 4.378969], [1.091991, 1.675238, 12.324125], [0.958814, 1.747089, 20.21572], [3.904048, 1.096777, 3.564492], [3.916741, 1.129049, 11.481769], [3.890994, 1.155635, 19.442135], [1.666741, 4.482562, 4.387415], [1.647024, 4.487951, 12.339103], [1.522529, 4.426266, 20.081031], [4.511612, 3.908273, 3.575795], [4.471774, 3.941762, 11.496748], [4.388949, 3.973929, 19.564134], [5.030203, 5.4076, 5.955505], [5.01956, 5.416723, 13.887654], [3.369148, 2.601018, 5.973163], [3.343832, 2.608223, 13.903364], [3.116586, 2.802152, 21.91359], [0.010801, -0.03183, 0.018272], [5.599255, 0.0, 7.940291], [5.569241, 0.013529, 15.875871], [2.790755, 2.8085, 7.940291], [2.770028, 2.804788, 15.870876], [5.590183, -0.005402, 3.990126], [5.590382, 0.0, 11.910436], [5.561619, 0.025262, 19.827172], [2.814675, 2.805267, 3.992326], [2.781882, 2.8085, 11.910436], [2.684562, 2.788928, 19.830696], [2.813756, 5.391658, 1.953648], [2.844954, 5.35943, 9.912564], [2.794462, 5.354252, 17.856367], [5.579803, 2.562479, 1.972608], [5.536183, 2.55093, 9.938163], [5.499386, 2.592044, 17.934191], [2.731313, 0.25525, 5.965753], [2.718811, 0.25757, 13.908309], [0.049591, 3.06305, 5.942399], [0.027581, 3.06607, 13.882709], [-0.080556, 3.076702, 21.789621], [1.311932, 1.448715, 23.700642], [1.35504, 1.404655, 31.826213], [1.35608, 1.410987, 39.808742], [4.150748, 1.384248, 23.946119], [4.16354, 1.403845, 31.827687], [4.162189, 1.410924, 39.821377], [3.985315, 1.274107, 0.360259], [1.336271, 4.175667, 23.70771], [1.355862, 4.213155, 31.826213], [1.356796, 4.21659, 39.808423], [4.190663, 4.187015, 23.966115], [4.164362, 4.212345, 31.827687], [4.161752, 4.216419, 39.821024], [4.360994, 4.004878, 0.375467], [5.656343, -0.000587, 25.841775], [5.569081, 0.000172, 33.82518], [5.58695, 0.007456, 41.801172], [2.702343, 2.799912, 25.844858], [2.758821, 2.808672, 33.82518], [2.737535, 2.817192, 41.815046], [1.363902, 1.406194, 27.863109], [1.35504, 1.404655, 35.824147], [1.358309, 1.420418, 43.837154], [4.174393, 1.406865, 27.814193], [4.16354, 1.403845, 35.822673], [4.163551, 1.425023, 43.764218], [1.36535, 4.215335, 27.860122], [1.355862, 4.213155, 35.824147], [1.356733, 4.221665, 43.837574], [4.171332, 4.21684, 27.811942], [4.164362, 4.212345, 35.822673], [4.155731, 4.226695, 43.764453], [5.345348, 5.488206, 21.920978], [5.561985, 5.616483, 29.831069], [5.567321, 5.616828, 37.82164], [5.462952, 5.621541, 45.765472], [2.776206, 2.809245, 29.831994], [2.760581, 2.808328, 37.82164], [2.87172, 2.810838, 45.834152], [5.553785, 0.071879, 23.840598], [5.568201, 0.0, 31.82695], [5.569102, 0.004253, 39.823669], [2.785699, 2.868709, 23.838604], [2.759701, 2.8085, 31.82695], [2.757973, 2.812845, 39.809413], [2.748559, 2.795533, -0.000268], [5.579442, 0.000813, 27.83837], [5.568201, 0.0, 35.82341], [5.564464, 0.02417, 43.820548], [2.761835, 2.808598, 27.836886], [2.759701, 2.8085, 35.82341], [2.769641, 2.832597, 43.791777], [2.766077, 0.01194, 25.859523], [2.759746, 2.8e-05, 33.82518], [2.758084, 0.01213, 41.804526], [5.579665, 2.825584, 25.862939], [5.568156, 2.808528, 33.82518], [5.570452, 2.820252, 41.804523], [2.741386, 5.702141, 21.863734], [2.765294, 5.617074, 29.83576], [2.759656, 5.616972, 37.82164], [2.756052, 5.658006, 45.755242], [5.570553, 2.80895, 29.835463], [5.568246, 2.808472, 37.82164], [5.5629, 2.844629, 45.757197]]}}, "run_times": ["r²SCAN relaxation of a strained layer in the DFT code, 4 runs (20 atoms): 28 to 103 s each on 16 vCPUs (AMD EPYC, Intel Xeon).", "r²SCAN bands and permittivity of a strained layer in the DFT code, 2 runs (20 atoms): 74 to 197 s each on 16 vCPUs (AMD EPYC, Intel Xeon).", "r²SCAN, HSE06, dielectric-dependent hybrid and spin–orbit levels of a strained layer in the DFT code, 2 runs (20 atoms): 175 to 295 s each on 16 vCPUs (AMD EPYC).", "r²SCAN relaxation of the superlattice (120 atoms): 511 s on 16 vCPUs (Intel Xeon)."]}